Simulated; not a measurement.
{"material": "amorphous Al₆₁Zr₃₀Si₉ oxide", "family": "amorphous high-κ oxides", "design": {"base": "Al", "second": "Si", "second_percent": 9, "third": "Zr", "third_percent": 30, "fourth": null, "fourth_percent": 0, "nitrogen": 0}, "nominal_atomic_percent": {"Al": 22.63, "O": 62.89, "Si": 3.34, "Zr": 11.13}, "method": "One cell of this glass, which learned potentials quenched from the melt and DFT then relaxed. One cell's values scatter about the glass's. Springs kept the hot anions from pairing. So fast a quench leaves more disorder than a real glass has, and the composition may really crystallise or unmix. VASP then calculated the cells in r²SCAN+rVV10 at one k-point, without spin. A cell counts as relaxed if no force is over 0.15 eV/Å. A learned potential proposes how the ions follow a strain or a field, and directions in which it slides are pinned. That can leave one cell's modulus a fifth too high. The moduli are Voigt's averages, an upper bound. Neighbours are counted within 1.32 times the cation's usual distance to its three nearest anions, and their means are over the cations. The mean bond length averages each kind of bond's median. The formation energy is from the elements' crystals and molecules, whose runs had their own cutoff and k-meshes, with no correction. The electrons' responses are plain r²SCAN's. The spectrum is of independent electrons on a finer mesh, with the empty bands raised by HSE06's shift. Tauc's line is fitted where α is 30,000 to 200,000 per cm, and no gap is given where it ends well below the cells' lowest transitions. The index is at 633 nm, from ε∞ in a finite field, with that spectrum's dispersion.", "check_against_measurements": {"summary": "Against measurements on dense films and bulk glasses of oxides and oxynitrides, this method's mean error, and its root-mean-square error in a change, were: density 1% low and 5% (45 cases); Young's modulus 18% low and 21% (29 cases); index 1% high and 3% (34 cases); dielectric constant κ 3% low and 37% (76 cases); Tauc gap 13% low and 23% (31 cases, and 1 with no value). Over amorphous materials of all sorts, they were 1% high and 2% for 50 bond lengths, and 1% high and 13% for 53 coordination numbers. No formation energy or thermal conductivity was compared.", "properties": {"density": {"bar": "met", "least_change_taken_as_resolved": "12%"}, "Young's modulus": {"bar": "missed, with an error in a change of 21% (23% among films), against a bar of 11% and 64% for predicting no change", "least_change_taken_as_resolved": "26%"}, "refractive index": {"bar": "missed, with an error in a change of 4.1% among films, against a bar of 3.5% and 19% for predicting no change", "least_change_taken_as_resolved": "7%"}, "dielectric constant κ": {"bar": "missed, with an error in a change of 37% (45% among films), against a bar of 15% and 90% for predicting no change", "least_change_taken_as_resolved": "57%"}, "Tauc gap": {"bar": "missed, with an error in a change of 23%, against a bar of 9% and 39% for predicting no change", "least_change_taken_as_resolved": "26%"}, "mean bond length": {"bar": "missed, with an error in a change of 2.7% among films, against a bar of 2% and 22% for predicting no change", "least_change_taken_as_resolved": "4%"}, "mean coordination number": {"bar": "missed, with an error in a change of 13% (15% among films), against a bar of 10% and 69% for predicting no change", "least_change_taken_as_resolved": "17%"}}}, "known_limit": "In the comparison with measurements, five of nine films with much La or Zr had a calculated κ of 1.6 to 1.8 times the measured one, though two of LaLuO₃ had a third too little. So a rise in κ that comes from adding either may not be real.", "atoms_in_the_cell": {"Al": 22, "O": 63, "Si": 4, "Zr": 11}, "density_g_per_cm3": 3.914, "youngs_modulus_gpa": 137.306, "mean_coordination": 4.946, "mean_bond_length_angstrom": 1.906, "formation_energy_ev_per_atom": -3.308, "static_dielectric_constant": 12.219, "refractive_index": 1.841, "tauc_gap_ev": 5.54, "bulk_modulus_gpa": 108.006, "shear_modulus_gpa": 53.297, "electronic_dielectric_constant": 3.312, "hse06_gap_between_levels_at_gamma_ev": 5.412, "failures": [], "structure_from_the_learned_potential": {"cubic_cell_side_angstrom": 10.52, "positions_angstrom": {"Al": [[2.202, 3.922, 7.728], [7.383, 0.183, 4.326], [3.832, 1.329, 8.345], [7.459, 4.318, 0.263], [5.672, 6.892, 4.164], [3.63, 9.279, 10.34], [0.325, 2.304, 5.222], [7.389, 1.901, 1.871], [5.094, 9.718, 6.586], [5.01, 1.505, 4.727], [2.504, 0.236, 6.12], [5.944, 7.105, 10.378], [4.541, 4.109, 9.954], [3.655, 4.298, 4.84], [9.154, 6.317, 4.89], [5.319, 9.402, 2.547], [9.969, 4.223, 8.901], [9.425, 10.278, 0.736], [1.874, 9.849, 1.872], [8.508, 8.622, 9.325], [5.312, 3.9, 7.237], [0.999, 7.838, 9.971]], "O": [[0.033, 9.997, 2.232], [8.958, 8.523, 0.695], [3.989, 0.512, 10.007], [6.163, 8.053, 1.319], [2.129, 3.869, 4.131], [4.447, 7.82, 9.764], [0.904, 8.227, 5.582], [8.135, 10.329, 9.845], [9.225, 6.773, 6.618], [1.912, 6.354, 3.303], [9.057, 6.062, 2.069], [2.607, 2.566, 8.823], [9.14, 4.964, 10.371], [0.77, 5.094, 8.07], [3.465, 5.071, 8.947], [5.306, 0.289, 7.975], [7.438, 3.678, 1.923], [5.959, 5.261, 10.434], [1.02, 2.765, 6.843], [0.101, 2.304, 3.444], [4.652, 8.21, 3.665], [3.481, 9.3, 5.888], [7.882, 1.31, 7.48], [5.747, 5.582, 7.507], [1.042, 0.596, 5.201], [2.1, 1.13, 1.749], [2.103, 7.646, 8.608], [10.18, 0.178, 7.534], [8.81, 10.34, 5.306], [7.445, 2.771, 10.006], [7.158, 1.813, 3.647], [0.731, 6.466, 0.425], [0.273, 0.482, 10.391], [1.925, 9.021, 0.297], [8.009, 9.121, 7.542], [10.151, 8.039, 8.878], [6.863, 7.63, 5.199], [3.652, 4.021, 6.584], [0.174, 2.965, 9.879], [4.964, 3.271, 4.194], [8.623, 3.908, 7.847], [4.72, 0.646, 3.215], [3.795, 1.433, 6.008], [6.582, 3.157, 6.237], [3.899, 9.64, 1.515], [5.142, 2.861, 8.691], [0.522, 4.409, 1.956], [4.349, 5.9, 4.688], [1.991, 9.129, 3.459], [8.946, 1.311, 1.468], [7.116, 9.605, 3.003], [7.798, 5.206, 5.175], [2.411, 0.233, 7.897], [6.604, 5.986, 3.005], [5.337, 8.096, 7.239], [7.289, 7.342, 9.252], [9.112, 2.571, 5.567], [6.153, 1.034, 0.964], [4.162, 3.286, 0.893], [2.532, 6.509, 6.402], [6.045, 0.153, 5.424], [9.269, 7.867, 3.939], [10.438, 5.204, 4.531]], "Si": [[1.119, 4.972, 3.497], [8.119, 2.842, 6.77], [10.164, 5.536, 1.063], [8.721, 10.458, 6.97]], "Zr": [[0.318, 2.143, 1.556], [6.642, 1.099, 9.421], [6.894, 4.066, 3.9], [7.976, 7.734, 2.295], [2.835, 7.641, 4.59], [0.84, 1.351, 8.676], [7.151, 7.024, 7.037], [3.862, 6.795, 7.922], [0.646, 7.046, 7.233], [4.1, 1.408, 1.397], [0.082, 9.491, 4.245]]}}, "structure_relaxed_by_dft": {"cubic_cell_side_angstrom": 10.486, "positions_angstrom": {"Al": [[2.21, 3.887, 7.726], [7.279, 0.272, 4.302], [3.839, 1.322, 8.263], [7.379, 4.381, 0.28], [5.78, 6.801, 4.15], [3.591, 9.341, 10.215], [0.458, 2.361, 5.209], [7.312, 1.992, 1.827], [5.067, 9.7, 6.568], [4.74, 1.385, 4.755], [2.39, 0.134, 6.258], [5.859, 7.141, 10.339], [4.527, 4.065, 9.868], [3.536, 4.315, 4.706], [8.987, 6.434, 4.761], [5.226, 9.3, 2.529], [9.931, 4.249, 8.922], [9.327, 10.292, 0.698], [1.824, 9.783, 1.757], [8.503, 8.628, 9.277], [5.288, 3.937, 7.099], [0.986, 7.746, 9.847]], "O": [[0.004, 10.075, 2.182], [8.955, 8.529, 0.628], [4.055, 0.604, 10.012], [6.082, 8.19, 1.231], [1.722, 3.641, 4.527], [4.414, 7.878, 9.602], [0.932, 8.434, 5.633], [8.069, 10.325, 9.778], [9.139, 6.662, 6.562], [2.66, 5.673, 3.627], [9.173, 6.193, 2.179], [2.645, 2.547, 8.838], [9.107, 4.969, 10.445], [0.762, 5.059, 8.002], [3.428, 5.04, 8.887], [5.284, 0.156, 8.026], [7.28, 3.756, 1.919], [5.882, 5.308, 10.368], [1.043, 2.675, 6.944], [10.465, 2.152, 3.446], [4.623, 8.033, 3.725], [3.461, 9.284, 5.814], [7.781, 1.363, 7.461], [5.76, 5.576, 7.549], [1.134, 0.63, 5.166], [2.086, 1.107, 1.756], [2.053, 7.526, 8.464], [10.125, 0.207, 7.536], [8.716, 10.4, 5.288], [7.306, 2.791, 10.07], [7.07, 1.875, 3.601], [0.803, 6.394, 0.412], [0.228, 0.515, 10.373], [1.873, 9.003, 0.151], [7.977, 9.115, 7.49], [10.082, 7.915, 8.769], [7.138, 7.271, 5.136], [3.6, 4.053, 6.502], [0.194, 3.008, 9.906], [4.549, 2.983, 4.031], [8.551, 3.946, 7.888], [4.59, 0.428, 3.288], [3.747, 1.327, 6.243], [6.61, 3.261, 6.12], [3.785, 9.56, 1.481], [5.144, 2.854, 8.549], [0.564, 4.456, 2.139], [5.083, 5.322, 4.734], [1.794, 8.826, 3.249], [8.838, 1.341, 1.432], [6.998, 9.536, 3.087], [8.181, 4.876, 4.647], [2.395, 0.114, 8.027], [6.66, 6.184, 2.786], [5.333, 8.013, 6.982], [7.244, 7.372, 9.253], [9.235, 2.554, 5.686], [6.104, 0.973, 1.049], [4.21, 3.261, 0.869], [2.611, 6.51, 6.246], [5.971, 0.208, 5.439], [9.228, 8.049, 3.893], [0.235, 5.885, 4.551]], "Si": [[1.174, 4.928, 3.667], [8.121, 2.888, 6.744], [10.179, 5.55, 1.155], [8.661, 0.019, 6.953]], "Zr": [[0.274, 2.083, 1.579], [6.528, 1.101, 9.451], [6.664, 4.075, 3.872], [7.92, 7.785, 2.255], [2.749, 7.726, 4.583], [0.848, 1.383, 8.685], [7.159, 7.034, 7.13], [3.852, 6.746, 7.857], [0.607, 6.964, 7.058], [4.086, 1.418, 1.497], [0.002, 9.618, 4.196]]}}, "run_times": ["melt and quench on the learned potential PET-MAD-S 1.6 (with VASP's single points, to correct its pressure), 6 runs (97 to 102 atoms): 6,786 to 7,169 s each on 4 vCPUs (AMD EPYC).", "r²SCAN+rVV10 relaxation in VASP, 6 runs (97 to 102 atoms): 327 to 1,532 s each on 16 vCPUs (AMD EPYC, Intel Xeon).", "r²SCAN response to a field in VASP, 4 runs (97 to 102 atoms): 1,428 to 1,851 s each on 16 vCPUs (AMD EPYC).", "r²SCAN+rVV10 force constants in VASP, 4 runs (97 to 102 atoms): 467 to 565 s each on 16 vCPUs (AMD EPYC).", "r²SCAN+rVV10 elastic constants in VASP, 6 runs (97 to 102 atoms): 623 to 1,014 s each on 16 vCPUs (AMD EPYC).", "HSE06 levels in VASP, 4 runs (97 to 102 atoms): 145 to 217 s each on 16 vCPUs (AMD EPYC, Intel Xeon).", "r²SCAN optical spectrum in VASP, 4 runs (97 to 102 atoms): 397 to 754 s each on 16 vCPUs (AMD EPYC, Intel Xeon)."]}